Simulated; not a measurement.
{"series": "Ions by the loss of allyl from Pd(allyl)X, in the gas", "what_changes": "the ligand X", "about": "These values are gathered from the members' own records, and the series may have further members that aren't given here. A pair of members is compared in the methods that have both. The methods disagree on it if two put it in opposite orders, each by more than any stated margin, and it's otherwise too close to tell if one is within that margin. Signs are counted likewise. A percentage is null where the mean size is within the margin. Agreement between methods doesn't show that they're right.", "quantities": [{"quantity": "the threshold at 0 K of dissociative attachment, with the electron on what is lost, in eV", "methods_and_checks": ["A threshold is the least energy that an electron has to bring for the parts at rest, with no barrier or resonance calculated, and a negative one means that the step gives out energy. Single points in PySCF, in a triple-zeta basis with diffuse functions (quadruple zeta for CCSD(T)), on ωB97X-D3(BJ) structures, with a shared spin–orbit shift and, unless the value is vertical, zero-point energy. A member may never have been made. Each ion has the lowest form that any start reached. Other isomers weren't searched for, and may lie lower. Thresholds of attachment aren't checked against measurements."], "members": [{"member": "e⁻ + PdCp(allyl) → PdCp + allyl⁻ (X = Cp)", "note": "ωB97M-V is 0.53 eV from CCSD(T) for this value, so the main value is unsure. PdCp keeps 1 imaginary mode, of up to 122i cm⁻¹, which pushing the atoms that way didn't remove.", "ωB97M-V": 2.3, "PBE0-D3(BJ)": 2.53, "r²SCAN-D4": 2.76, "B2GP-PLYP-D3(BJ)": 2.89, "CCSD(T)": 2.83}, {"member": "e⁻ + Pd(MeCp)(allyl) → Pd(MeCp) + allyl⁻ (X = MeCp, methylcyclopentadienyl)", "ωB97M-V": 2.33, "PBE0-D3(BJ)": 2.55, "r²SCAN-D4": 2.77, "B2GP-PLYP-D3(BJ)": 2.92}, {"member": "e⁻ + Pd(allyl)2 → Pd(allyl) + allyl⁻ (X = allyl, allyl)", "note": "ωB97M-V is 0.40 eV from CCSD(T) for this value, so the main value is unsure.", "ωB97M-V": 2.38, "PBE0-D3(BJ)": 2.52, "r²SCAN-D4": 2.66, "B2GP-PLYP-D3(BJ)": 2.73, "CCSD(T)": 2.79}, {"member": "e⁻ + Pd(allyl)H → PdH + allyl⁻ (X = H)", "ωB97M-V": 1.51, "PBE0-D3(BJ)": 1.64, "r²SCAN-D4": 1.87, "B2GP-PLYP-D3(BJ)": 1.9, "CCSD(T)": 1.84}, {"member": "e⁻ + Pd(allyl)F → PdF + allyl⁻ (X = F)", "note": "ωB97M-V is 0.55 eV from CCSD(T) for this value, so the main value is unsure.", "ωB97M-V": 2.05, "PBE0-D3(BJ)": 2.31, "r²SCAN-D4": 2.67, "B2GP-PLYP-D3(BJ)": 2.61, "CCSD(T)": 2.6}, {"member": "e⁻ + Pd(allyl)(NH2) → Pd(NH2) + allyl⁻ (X = NH2, amido)", "note": "ωB97M-V is 0.54 eV from CCSD(T) for this value, so the main value is unsure.", "ωB97M-V": 2.02, "PBE0-D3(BJ)": 2.24, "r²SCAN-D4": 2.51, "B2GP-PLYP-D3(BJ)": 2.62, "CCSD(T)": 2.56}, {"member": "e⁻ + Pd(allyl)(OH) → Pd(OH) + allyl⁻ (X = OH, hydroxo)", "note": "ωB97M-V is 0.55 eV from CCSD(T) for this value, so the main value is unsure.", "ωB97M-V": 2.02, "PBE0-D3(BJ)": 2.28, "r²SCAN-D4": 2.62, "B2GP-PLYP-D3(BJ)": 2.62, "CCSD(T)": 2.58}], "agreement": {"margin": 0.05, "all methods": {"on_each_member's_sign": {"agree": 7, "disagree": 0}, "on_each_pair's_order": {"agree": 13, "disagree": 1, "too_close_to_tell": 7}}, "PBE0-D3(BJ) against ωB97M-V": {"on_each_member's_sign": {"agree": 7, "disagree": 0}, "on_each_pair's_order": {"agree": 15, "disagree": 0, "too_close_to_tell": 6}, "mean_difference": 0.209, "mean_absolute_difference_as_percent_of_the_mean_size": 10.0, "mean_absolute_difference_in_changes_between_members_as_percent_of_their_mean_size": 18.2}, "r²SCAN-D4 against ωB97M-V": {"on_each_member's_sign": {"agree": 7, "disagree": 0}, "on_each_pair's_order": {"agree": 13, "disagree": 1, "too_close_to_tell": 7}, "mean_difference": 0.464, "mean_absolute_difference_as_percent_of_the_mean_size": 22.2, "mean_absolute_difference_in_changes_between_members_as_percent_of_their_mean_size": 44.2}, "B2GP-PLYP-D3(BJ) against ωB97M-V": {"on_each_member's_sign": {"agree": 7, "disagree": 0}, "on_each_pair's_order": {"agree": 15, "disagree": 1, "too_close_to_tell": 5}, "mean_difference": 0.526, "mean_absolute_difference_as_percent_of_the_mean_size": 25.2, "mean_absolute_difference_in_changes_between_members_as_percent_of_their_mean_size": 34.2}, "CCSD(T) against ωB97M-V": {"on_each_member's_sign": {"agree": 6, "disagree": 0}, "on_each_pair's_order": {"agree": 11, "disagree": 0, "too_close_to_tell": 4}, "mean_difference": 0.487, "mean_absolute_difference_as_percent_of_the_mean_size": 23.8, "mean_absolute_difference_in_changes_between_members_as_percent_of_their_mean_size": 30.3}}}, {"quantity": "the threshold at 0 K of dissociative ionisation, in eV", "methods_and_checks": ["A threshold is the least energy that an electron has to bring for the parts at rest, with no barrier or resonance calculated, and a negative one means that the step gives out energy. Single points in PySCF, in a triple-zeta basis with diffuse functions (quadruple zeta for CCSD(T)), on ωB97X-D3(BJ) structures, with a shared spin–orbit shift and, unless the value is vertical, zero-point energy. A member may never have been made. Each ion has the lowest form that any start reached. Other isomers weren't searched for, and may lie lower. The check that follows covers only the members that are marked as within it. On 16 measured thresholds of dissociative ionisation (of halomethanes, three hydrides and three carbonyls), ωB97M-V is off by a mean of 0.25 eV (2.1%), which passes the limit of 3% that was set beforehand, as do its trends."], "members": [{"member": "e⁻ + PdCp(allyl) → PdCp⁺ + allyl + 2 e⁻ (X = Cp)", "note": "ωB97M-V is 0.47 eV from CCSD(T) for this value, so the main value is unsure.", "ωB97M-V": 9.77, "PBE0-D3(BJ)": 9.75, "r²SCAN-D4": 9.81, "B2GP-PLYP-D3(BJ)": 10.11, "CCSD(T)": 10.24}, {"member": "e⁻ + Pd(allyl)2 → Pd(allyl)⁺ + allyl + 2 e⁻ (X = allyl, allyl)", "ωB97M-V": 9.2, "PBE0-D3(BJ)": 9.27, "r²SCAN-D4": 9.35, "B2GP-PLYP-D3(BJ)": 9.42, "CCSD(T)": 9.5}, {"member": "e⁻ + Pd(allyl)H → PdH⁺ + allyl + 2 e⁻ (X = H)", "ωB97M-V": 10.54, "PBE0-D3(BJ)": 10.78, "r²SCAN-D4": 11.06, "B2GP-PLYP-D3(BJ)": 10.98, "CCSD(T)": 10.82}, {"member": "e⁻ + Pd(allyl)(NH2) → Pd(NH2)⁺ + allyl + 2 e⁻ (X = NH2, amido)", "note": "ωB97M-V is 0.61 eV from CCSD(T) for this value, so the main value is unsure. CCSD(T) is unsure, since its triples move it by 0.74 eV for this value.", "ωB97M-V": 10.26, "PBE0-D3(BJ)": 10.37, "r²SCAN-D4": 10.66, "B2GP-PLYP-D3(BJ)": 10.89, "CCSD(T)": 10.87}, {"member": "e⁻ + Pd(allyl)(OH) → Pd(OH)⁺ + allyl + 2 e⁻ (X = OH, hydroxo)", "note": "ωB97M-V is 0.60 eV from CCSD(T) for this value, so the main value is unsure. CCSD(T) is unsure, since its triples move it by 0.62 eV for this value.", "ωB97M-V": 11.46, "PBE0-D3(BJ)": 11.52, "r²SCAN-D4": 11.7, "B2GP-PLYP-D3(BJ)": 12.26, "CCSD(T)": 12.06}], "agreement": {"margin": 0.05, "all methods": {"on_each_member's_sign": {"agree": 5, "disagree": 0}, "on_each_pair's_order": {"agree": 9, "disagree": 0, "too_close_to_tell": 1}}, "PBE0-D3(BJ) against ωB97M-V": {"on_each_member's_sign": {"agree": 5, "disagree": 0}, "on_each_pair's_order": {"agree": 10, "disagree": 0}, "mean_difference": 0.092, "mean_absolute_difference_as_percent_of_the_mean_size": 1.0, "mean_absolute_difference_in_changes_between_members_as_percent_of_their_mean_size": 10.8}, "r²SCAN-D4 against ωB97M-V": {"on_each_member's_sign": {"agree": 5, "disagree": 0}, "on_each_pair's_order": {"agree": 10, "disagree": 0}, "mean_difference": 0.27, "mean_absolute_difference_as_percent_of_the_mean_size": 2.6, "mean_absolute_difference_in_changes_between_members_as_percent_of_their_mean_size": 22.9}, "B2GP-PLYP-D3(BJ) against ωB97M-V": {"on_each_member's_sign": {"agree": 5, "disagree": 0}, "on_each_pair's_order": {"agree": 10, "disagree": 0}, "mean_difference": 0.486, "mean_absolute_difference_as_percent_of_the_mean_size": 4.7, "mean_absolute_difference_in_changes_between_members_as_percent_of_their_mean_size": 27.4}, "CCSD(T) against ωB97M-V": {"on_each_member's_sign": {"agree": 5, "disagree": 0}, "on_each_pair's_order": {"agree": 9, "disagree": 0, "too_close_to_tell": 1}, "mean_difference": 0.452, "mean_absolute_difference_as_percent_of_the_mean_size": 4.4, "mean_absolute_difference_in_changes_between_members_as_percent_of_their_mean_size": 18.1}}}, {"quantity": "the threshold at 0 K of dissociative attachment, with the electron on what remains, in eV", "methods_and_checks": ["A threshold is the least energy that an electron has to bring for the parts at rest, with no barrier or resonance calculated, and a negative one means that the step gives out energy. Single points in PySCF, in a triple-zeta basis with diffuse functions (quadruple zeta for CCSD(T)), on ωB97X-D3(BJ) structures, with a shared spin–orbit shift and, unless the value is vertical, zero-point energy. A member may never have been made. Each ion has the lowest form that any start reached. Other isomers weren't searched for, and may lie lower. Thresholds of attachment aren't checked against measurements."], "members": [{"member": "e⁻ + PdCp(allyl) → PdCp⁻ (rearranged) + allyl (X = Cp)", "note": "PdCp⁻ has 2 stretched or broken Pd–C bonds (3.37 Å). So this value isn't comparable with an intact ion's. ωB97M-V is 0.36 eV from CCSD(T) for this value, so the main value is unsure.", "ωB97M-V": 1.58, "PBE0-D3(BJ)": 1.64, "r²SCAN-D4": 1.74, "B2GP-PLYP-D3(BJ)": 1.84, "CCSD(T)": 1.93}, {"member": "e⁻ + Pd(allyl)2 → Pd(allyl)⁻ (rearranged) + allyl (X = allyl, allyl)", "note": "Pd(allyl)⁻ has 1 stretched or broken Pd–C bond (3.87 Å). So this value isn't comparable with an intact ion's.", "ωB97M-V": 2.07, "PBE0-D3(BJ)": 2.01, "r²SCAN-D4": 2.01, "B2GP-PLYP-D3(BJ)": 2.14, "CCSD(T)": 2.17}, {"member": "e⁻ + Pd(allyl)H → PdH⁻ + allyl (X = H)", "ωB97M-V": 0.99, "PBE0-D3(BJ)": 0.91, "r²SCAN-D4": 0.92, "B2GP-PLYP-D3(BJ)": 1.05, "CCSD(T)": 0.99}, {"member": "e⁻ + Pd(allyl)(NH2) → Pd(NH2)⁻ + allyl (X = NH2, amido)", "ωB97M-V": 1.49, "PBE0-D3(BJ)": 1.55, "r²SCAN-D4": 1.61, "B2GP-PLYP-D3(BJ)": 1.67, "CCSD(T)": 1.66}, {"member": "e⁻ + Pd(allyl)(OH) → Pd(OH)⁻ + allyl (X = OH, hydroxo)", "ωB97M-V": 1.32, "PBE0-D3(BJ)": 1.44, "r²SCAN-D4": 1.53, "B2GP-PLYP-D3(BJ)": 1.54, "CCSD(T)": 1.55}], "agreement": {"margin": 0.05, "all methods": {"on_each_member's_sign": {"agree": 5, "disagree": 0}, "on_each_pair's_order": {"agree": 10, "disagree": 0}}, "PBE0-D3(BJ) against ωB97M-V": {"on_each_member's_sign": {"agree": 5, "disagree": 0}, "on_each_pair's_order": {"agree": 10, "disagree": 0}, "mean_difference": 0.02, "mean_absolute_difference_as_percent_of_the_mean_size": 5.1, "mean_absolute_difference_in_changes_between_members_as_percent_of_their_mean_size": 21.5}, "r²SCAN-D4 against ωB97M-V": {"on_each_member's_sign": {"agree": 5, "disagree": 0}, "on_each_pair's_order": {"agree": 10, "disagree": 0}, "mean_difference": 0.072, "mean_absolute_difference_as_percent_of_the_mean_size": 8.3, "mean_absolute_difference_in_changes_between_members_as_percent_of_their_mean_size": 32.2}, "B2GP-PLYP-D3(BJ) against ωB97M-V": {"on_each_member's_sign": {"agree": 5, "disagree": 0}, "on_each_pair's_order": {"agree": 10, "disagree": 0}, "mean_difference": 0.158, "mean_absolute_difference_as_percent_of_the_mean_size": 10.6, "mean_absolute_difference_in_changes_between_members_as_percent_of_their_mean_size": 22.7}, "CCSD(T) against ωB97M-V": {"on_each_member's_sign": {"agree": 5, "disagree": 0}, "on_each_pair's_order": {"agree": 10, "disagree": 0}, "mean_difference": 0.17, "mean_absolute_difference_as_percent_of_the_mean_size": 11.4, "mean_absolute_difference_in_changes_between_members_as_percent_of_their_mean_size": 34.3}}}]}